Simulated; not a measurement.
{"formula": "LiC2O2", "space_group": "C2/m", "property": "point defect", "of": {"defect": "C vacancy", "site": ["C", "4i", 0.3603, 0, 0.334]}, "method": {"name": "HSE06 supercell at one k-point, with the atoms held where r²SCAN left them after a search in PBEsol, and corrected for its size", "program": "VASP 6.6.1, with our DFT code for the band gap and the permittivities, and pydefect 0.10.1 for the correction"}, "notes": ["Only the nearest neighbours are listed, so longer bonds may be left out.", "The remaining notes are on the crystal's structure and ground state.", "The gap in r²SCAN is typically 20 to 30% too narrow, by our tests."], "caution": "Some of these results are doubtful; see the notes after them.", "values": {"host_band_gap_eV": 3.7, "stable_charges": [1, 0, -1], "transition_levels": [{"charges": "+1/0", "above_valence_band_eV": 0.95, "below_conduction_band_eV": 2.75}, {"charges": "0/-1", "above_valence_band_eV": 2.97, "below_conduction_band_eV": 0.73}]}, "structure": {"cell": {"a": 7.126, "b": 9.53, "c": 3.294, "beta": 101.2}, "sites": [["Li", "4g", 0, 0.1459, 0], ["C", "4h", 0, 0.3914, 0.5], ["C", "4i", 0.3603, 0, 0.334], ["O", "4h", 0, 0.2597, 0.5], ["O", "4i", 0.1925, 0, 0.1342]], "relaxed_in": "r²SCAN", "starting_structure": "a calculated one from the Materials Project"}, "ground_state": {"method": "r²SCAN", "program": "our DFT code", "energy_above_hull_meV_per_atom": 294, "magnetic_order": "none"}, "notes_on_the_results": {"notes": ["Charges from +2 to −2 were calculated, in a supercell of 80 atoms whose images lie 9.5 Å apart. There, at one mean-value k-point, away from Γ, VASP relaxed 17 defect structures with PBEsol, and then, with r²SCAN, the best at each charge that the defect held. A relaxation stops, often at its first step in the second functional, once it is predicted to gain under 4 meV more in the first or 8 meV in the second, and that gain is counted. One that runs out of steps may have up to 50 meV left. The size correction (after Kumagai and Oba) uses a static permittivity of 3.7 to 6.2 by axis. Of two sites it is on the one that is lowest at a charge of 0, by 0.10 eV in PBEsol. Its other charges were started only there, and on another site its levels may differ.", "VASP then ran HSE06 on four of the defect's structures and on the perfect cell, with the atoms held. Those are the states that were stable in r²SCAN or might become so, and the hybrid hasn't tested any other charge. The valence-band top is the perfect cell's highest level, moved by r²SCAN's step from its k-point to the true top, and the gap of 3.7 eV is HSE06's by our DFT code.", "As the Fermi level rises through the gap, the defect's charge goes from +1 to 0, then −1. (+1/0) lies 0.95 eV above the valence-band top and 2.75 eV below the conduction-band bottom. (0/−1) lies 2.97 eV above the valence-band top and 0.73 eV below the conduction-band bottom.", "Counting from the valence-band top, the study from r²SCAN's energies, in the same gap, has (+1/0) at 0.77 eV; (0/−1) at 2.84 eV.", "At a charge of 0, its nearest O (at first 1.25 Å away) moves about 0.5 Å inwards, and its 2 nearest C (at first 1.47 Å away) move by up to 0.3 Å outwards and 0.4 Å inwards, and one C and one O have formed a bond of 1.28 Å. At a charge of −1, with one unpaired electron and 84% of the atoms' spin on one C and one O, its nearest O (at first 1.25 Å away) moves about 0.3 Å inwards, and its 2 nearest C (at first 1.47 Å away) move by up to 0.3 Å outwards and 0.5 Å inwards, and one C and one O have formed a bond of 1.29 Å. At a charge of +1, with one unpaired electron and 72% of the atoms' spin on two O and one C, one O atom nearby moves 1.3 Å, into the empty site, and then has 2 C at 1.44 Å.", "HSE06 often makes so wide a gap too narrow, by a few tenths of an eV or, in the widest, by over 2 eV, so levels may lie further from one edge or both than is given, and one just inside the true gap may be missed."], "on_the_method": {"known_error": "This sort of defect wasn't checked systematically, but donors' levels deeper than 0.1 eV were 0.3 eV from measured ones on average, and anion vacancies' 0.5 eV."}}, "run_times": {"this_property": ["Our DFT code, r²SCAN single point (10 atoms, 96 k-points): 6 s on 4 vCPUs (Intel Xeon).", "Our DFT code, HSE06 single point with band energies (10 atoms, 96 k-points, bands at 2 k-points): 62 s on 16 vCPUs (Intel Xeon).", "Our DFT code, r²SCAN single point with band energies (10 atoms, 175 k-points, bands at 4 k-points): 7 s on 4 vCPUs (Intel Xeon).", "Our DFT code, r²SCAN DFPT Γ-point phonons, permittivity and Born charges with their ground state (10 atoms, 144 k-points, further k-points of its own for the field's response): 14 s on 16 vCPUs (Intel Xeon).", "pydefect, finite-size charge corrections, 19 runs: 2 to 3 s each on 4 vCPUs, summing to 45 s.", "Its runs, timed or not, include those on the perfect crystal, and the semilocal search for the defect's structures."]}}